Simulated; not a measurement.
{"formula": "V4AlSn", "space_group": "P4/mmm", "property": "Bader charges", "method": {"name": "r²SCAN, with Bader's analysis of the density", "program": "our DFT code", "known_error": "In our tests on over 100 crystals, our DFT code's and VASP's mean charges of an element differed by 0.01 e in the median, and by about 0.3 e at most, in perchlorates, where our DFT code's match a calculation with all the electrons."}, "notes": ["A Bader charge is not an oxidation state: in a salt it's usually smaller, and in an alloy it also counts how the atoms share the space.", "Our own script averages the atoms' charges, and gives any maximum of the density on a bond between two like atoms of a non-metal or metalloid to those atoms.", "Electrons between the atoms, as in an electride, count as an atom's unless the density has a maximum there.", "The values leave out spin–orbit coupling.", "The remaining notes are on the crystal's structure and ground state.", "r²SCAN can give a metal moments that are too large, or that the real one lacks, and can choose the wrong order."], "caution": "The crystal's structure or ground state is in some doubt; see the notes after the results.", "structure": {"cell": {"a": 3.242, "c": 8.763}, "sites": [["V", "2g", 0, 0, 0.3109], ["V", "2h", 0.5, 0.5, 0.1705], ["Al", "1a", 0, 0, 0], ["Sn", "1d", 0.5, 0.5, 0.5]], "relaxed_in": "r²SCAN", "starting_structure": "a calculated one from the Open Quantum Materials Database"}, "values": {"mean_charges_e": {"V": 0.19, "Al": -0.03, "Sn": -0.74}, "mean_basin_volumes_Å3": {"V": 13.8, "Al": 15.0, "Sn": 21.9}}, "ground_state": {"method": "r²SCAN", "program": "our DFT code", "energy_above_hull_meV_per_atom": 54, "magnetic_order": "antiferromagnetic"}, "notes_on_the_results": {"notes": ["The remaining notes are on the crystal's structure and ground state.", "Another structure of this formula, one from Alexandria in space group Cmmm, lies 16 meV per atom below the crystal."]}, "run_times": {"this_property": ["Our DFT code, r²SCAN single point with Bader charges (6 atoms, 968 k-points, spin-polarised): 88 s on 4 vCPUs (AMD EPYC)."]}}